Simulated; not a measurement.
{"formula": "Y6P5Te", "space_group": "C2/m", "property": "plasma frequency and Fermi velocity", "method": {"name": "r²SCAN", "program": "The DFT code and BoltzTraP2 26.3.1", "known_error": "In our tests on 28 metals, its plasma frequencies missed the measured ones by 13% in the median and were mostly too high, most of all in the magnets Fe and FeSn, at 1.7 and 2.6 times the measured."}, "notes": ["BoltzTraP2 interpolated the bands from 214 irreducible k-points. The sums over the Fermi surface are at 300 K, without spin–orbit coupling. The plasma frequency is Drude's, unscreened. All electrons are taken to have one mean free path λ, which isn't calculated. Correlations that make electrons heavier are left out."], "values": {"plasma_frequency_eV": 3.22, "rms_fermi_velocity_1e5_m_per_s": 7.47, "resistivity_times_mean_free_path_1e-16_ohm_m2": 36.0, "lowest_plasma_frequency_eV": 3.11, "highest_plasma_frequency_eV": 3.34, "resistivity_times_mean_free_path_along_best_axis_1e-16_ohm_m2": 33.1, "resistivity_times_mean_free_path_along_worst_axis_1e-16_ohm_m2": 38.7}, "structure": {"cell": {"a": 7.066, "b": 12.216, "c": 7.054, "beta": 109.6}, "sites": [["Y", "4i", 0.2348, 0, 0.7598], ["Y", "8j", 0.2369, 0.1763, 0.2405], ["P", "2a", 0, 0, 0], ["P", "4g", 0, 0.338, 0], ["P", "4h", 0, 0.1671, 0.5], ["Te", "2d", 0, 0.5, 0.5]], "relaxed_in": "r²SCAN", "starting_structure": "a calculated one from the Alexandria database"}, "ground_state": {"method": "r²SCAN", "program": "dft", "energy_above_hull_meV_per_atom": 14, "magnetic_order": "none"}, "notes_on_the_results": {"notes": ["The plasma frequency is 3.34 eV at 6° from the normal to the bc plane, 3.20 along b and 3.11 at 6° from c, with a root mean square of 3.22. On their own k-mesh, these sums have 0.17 states per eV and atom at the Fermi level.", "The resistivity times λ is 33.1 × 10⁻¹⁶ Ω m² at 8° from the normal to the bc plane, 36.7 along b and 38.7 at 8° from c, with a harmonic mean of 36.0."]}, "run_times": {"this_property": ["r²SCAN single point with band energies, 3 runs (12 atoms, 180 k-points): from 13 s (bands at 88 k-points) to 21 s (bands at 320 k-points) on 16 vCPUs (AMD EPYC), summing to 51 s.", "BoltzTraP2, band interpolation and Boltzmann transport, 2 runs (12 atoms, 3 bands): 4 s (88 irreducible k-points) and 5 s (214 irreducible k-points) on 4 vCPUs (AMD EPYC).", "Together these used 14 vCPU-minutes."]}}